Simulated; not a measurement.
{"formula": "KYGeS4", "space_group": "P2_1", "property": "spin–orbit splittings at the band edges", "method": {"name": "r²SCAN with spin–orbit coupling", "program": "dft", "known_error": "In our tests on 11 semiconductors with no atom heavier than tellurium, r²SCAN's split-off energies were typically 5% under the measured ones (in Carrier and Wei, arXiv:cond-mat/0403409), while its gaps are usually too narrow, and its spin splittings have had only one test against measurement (Sakano et al., arXiv:1205.3005)."}, "notes": ["The bands, and so the gap, were made self-consistent with spin–orbit coupling, with no atom moved.", "Coordinates of k are in the reciprocal axes of the conventional cell.", "The remaining notes are on the crystal's structure and ground state.", "The gap in r²SCAN+rVV10 is typically 20 to 30% too narrow, by our tests."], "structure": {"cell": {"a": 6.462, "b": 6.639, "c": 8.515, "beta": 107.81}, "sites": [["K", "2a", 0.2393, 0, 0.4375], ["Y", "2a", 0.2698, 0.0158, 0.9476], ["Ge", "2a", 0.2782, 0.4812, 0.1777], ["S", "2a", 0.0667, 0.4173, 0.9247], ["S", "2a", 0.0764, 0.4787, 0.3411], ["S", "2a", 0.4717, 0.7417, 0.7773], ["S", "2a", 0.4859, 0.752, 0.2057]], "relaxed_in": "r²SCAN+rVV10", "starting_structure": "a calculated one from the Materials Project"}, "values": {"r²SCAN_gap_without_the_coupling_eV": 2.82, "r²SCAN_gap_with_the_coupling_eV": 2.81, "valence_top_at": "Γ", "conduction_bottom_at": "near k = (0.46, 0, −0.15)", "valence_spin_splitting_meV": 0, "valence_spin_splitting_coefficient_α_eV_Å": "under 0.05", "conduction_spin_splitting_meV": 2}, "measured": ["Measured: band gap 3.15 eV."], "ground_state": {"method": "r²SCAN+rVV10", "program": "dft", "energy_above_hull_meV_per_atom": 0, "magnetic_order": "none"}, "notes_on_the_results": {"notes": ["Without the coupling, neither edge is a threefold level that lies clear of the other bands, so no split-off energy is given.", "Spins at the valence edge: the band's two branches lie within 1 meV of each other. Near Γ they have no splitting that is linear in k, or one with a coefficient under 0.05 eV Å. The fit gives about 0.036, which is too small to be resolved here.", "Spins at the conduction edge: the band's two branches lie 1.5 meV apart. The edge lies 0.132 Å⁻¹ from the zone-boundary point k = (0.5, 0, 0), where time reversal makes them meet, and 1.6 meV lower than the band there. That is more than the splitting, so the edge has been moved by something else, and no linear coefficient describes it."]}, "run_times": {"this_property": ["r²SCAN single point (14 atoms, 30 k-points): 14 s on 4 vCPUs (AMD EPYC).", "r²SCAN single point (14 atoms, 120 k-points): 9 s on 16 vCPUs (AMD EPYC).", "r²SCAN single point with band energies (14 atoms, 30 k-points, bands at 75 k-points): 16 s on 16 vCPUs (AMD EPYC).", "r²SCAN single point with band energies (14 atoms, 30 k-points, bands at 20 k-points): 19 s on 4 vCPUs (AMD EPYC).", "r²SCAN+SOC single point with band energies (14 atoms, 30 k-points, with a search for the band edges over many further k-points): 77 s on 16 vCPUs (AMD EPYC).", "Together these used 29 vCPU-minutes."]}}